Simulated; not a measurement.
{"formula": "Ce2GeCl2", "space_group": "P-3m1", "property": "magnetic ground state among collinear orders", "method": {"name": "r²SCAN+rVV10", "program": "dft", "known_error": "On compounds of Ce, Yb and the actinides in our tests, it told rightly whether a magnet has a net moment or is an antiferromagnet in 29 of 41, and gave moments to 30 of 43 that have no magnetic order. Its competing phases and elements may have used any of our builds. Put on one zero, their energies agreed within 0.13 meV per atom in nine of ten, but about one magnetic run in fifty ended in another state."}, "notes": ["The moments are spins alone, and a site's is that within a sphere whose radius is about 0.4 of its atom's shortest bond.", "r²SCAN leaves the 4f electron of trivalent Ce at the Fermi level, which can make an insulator a metal. A partly filled 4f shell has several states in r²SCAN, and a calculation can end in one that is up to 0.1 eV per atom above the lowest.", "Beside the open 4f shell of trivalent Ce, Eu or Yb, the gap in r²SCAN+rVV10 usually opens at the 4f levels, and was 4 to 8 times too narrow in our tests on five oxides.", "The moment on Ce is the spin alone, without the orbital moment, which opposes the spin and is usually larger."], "caution": "Some of these results are doubtful; see the notes after them.", "values": {"magnetic_order": "ferromagnetic", "kind_of_order_is_decided_in_this_method": false, "net_moment_μB_per_formula_unit": 2.0, "magnetisation_T": 0.16, "site_moments_μB": {"Ce": 0.99, "Ge": -0.04}, "list_of_orders": [{"order": "spins opposed in 1/3 of the Ce–Ce pairs at 4.21 Å, 1/3 at 5.93 Å and all at 6.06 Å", "energy_meV_per_magnetic_atom": -3.0}, {"order": "spins opposed in 1/3 of the Ce–Ce pairs at 4.21 Å, 2/3 at 5.93 Å and all at 6.06 Å", "energy_meV_per_magnetic_atom": -3.0}, {"order": "spins opposed in 2/3 of the Ce–Ce pairs at 4.21 Å, 1/3 at 5.93 Å and 1/3 at 6.06 Å", "energy_meV_per_magnetic_atom": -2.8}, {"order": "spins opposed in 1/3 of the Ce–Ce pairs at 4.21 Å, 2/3 at 5.93 Å and 2/3 at 6.06 Å", "energy_meV_per_magnetic_atom": -2.6}, {"order": "parallel spins", "energy_meV_per_magnetic_atom": 0}, {"order": "spins opposed in all of the Ce–Ce pairs at 4.21 Å, none at 5.93 Å and all at 6.06 Å", "energy_meV_per_magnetic_atom": 186}]}, "structure": {"cell": {"a": 4.352, "c": 8.748}, "sites": [["Ce", "2d", "1/3", "2/3", 0.1932], ["Ge", "1a", 0, 0, 0], ["Cl", "2d", "1/3", "2/3", 0.6379]], "relaxed_in": "r²SCAN+rVV10", "starting_structure": "a calculated one, made by putting other elements into a structure from the Materials Project or the Crystallography Open Database and relaxing it with the learned potential PET-OMat"}, "ground_state": {"method": "r²SCAN+rVV10", "program": "dft", "energy_above_hull_meV_per_atom": 0}, "notes_on_the_results": {"notes": ["By their coarse meshes of k-points, the list's energies can be several meV off.", "The magnetic order is undecided, since the states that were compared may fill their orbitals differently. The values are for the one that ends lowest.", "This is the lowest state found from 17 collinear starts. The list's distances and energies, per Ce, are from rougher runs with fewer k-points, on the structure relaxed from parallel spins. With the two compared states relaxed and with the full k-points, the best other state lies 44 meV per Ce higher. The list leaves out further states, from −2.5 up.", "In our runs on such 4f spins, the parallel order and the best opposed one mostly lie within a few meV, so a difference this large probably comes from another filling of the 4f orbitals. So the order is in doubt."]}}